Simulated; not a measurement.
{"formula": "Y8Ge5P", "space_group": "I-4", "property": "Bader charges", "method": {"name": "r²SCAN, with Bader's analysis of the density", "program": "our DFT code", "known_error": "In our tests on over 100 crystals, our DFT code's and VASP's mean charges of an element differed by 0.01 e in the median, and by about 0.3 e at most, in perchlorates, where our DFT code's match a calculation with all the electrons."}, "notes": ["A Bader charge is not an oxidation state: in a salt it's usually smaller, and in an alloy it also counts how the atoms share the space.", "Our own script averages the atoms' charges, and gives any maximum of the density on a bond between two like atoms of a non-metal or metalloid to those atoms.", "Electrons between the atoms, as in an electride, count as an atom's unless the density has a maximum there."], "values": {"mean_charges_e": {"Y": 1.6, "Ge": -2.16, "P": -2.03}, "mean_basin_volumes_Å3": {"Y": 17.0, "Ge": 34.4, "P": 31.9}}, "structure": {"cell": {"a": 8.776, "c": 8.822}, "sites": [["Y", "8g", 0.0645, 0.1888, 0.3083], ["Y", "8g", 0.067, 0.3153, 0.9398], ["Ge", "2a", 0, 0, 0], ["Ge", "8g", 0.1251, 0.2498, 0.6243], ["P", "2c", 0, 0.5, 0.25]], "relaxed_in": "r²SCAN", "starting_structure": "a calculated one from the Alexandria database"}, "ground_state": {"method": "r²SCAN", "program": "our DFT code", "energy_above_hull_meV_per_atom": 34, "magnetic_order": "none"}, "run_times": {"this_property": ["Our DFT code, r²SCAN single point with Bader charges (14 atoms, 256 k-points, spin-polarised): 90 s on 16 vCPUs (AMD EPYC)."]}}